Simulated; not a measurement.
{"formula": "SrPdPtSn2", "space_group": "I-4m2", "property": "orbital make-up of the electronic states", "method": {"name": "r²SCAN, with Löwdin's projections of the states", "program": "our DFT code", "known_error": "In our tests on 61 crystals, our DFT code and VASP agreed within 0.05 eV on a centre and 1 point on a share nine times in ten, but another choice of orbitals often changes a share by 10 to 60% of itself, and typically moves a centre by 0.1 eV, or by 0.3 for an early metal's d and 0.7 for a metal's p."}, "notes": ["Our DFT code projects the states on free atoms' orbitals, made orthogonal by Löwdin's method, and our own script averages over energy, so counts and shares are approximate.", "A shell's centre is the mean energy of the middle 80% of its filled states, over all its element's atoms, and its marks are the means around their 10% and 90% points. Its count includes its share of the bonds, so a formally empty shell has one too.", "Energies are from the Fermi level, and states are counted down to −12 eV, or −17 for Sn 5s and Sn 5p. A shell may have gaps between its marks, so its centre is a mean and needn't be a level. Weight in a distant band can pull a mark far out, and the centre too.", "Densities of states are of both spins, and are converged to about 5%, except beside narrow peaks and in dips. Those at the Fermi level are averaged over about 0.1 eV, so beside a steep edge they take in its tail.", "The rest of the states lies in shells that aren't named, such as most elements' outer s, or in no orbital, as between the atoms. Most metals' empty p shells aren't projected on, so their neighbours' counts and shares take in part of that weight.", "The empty d shell of Sr is projected on for the shares, and not for the counts.", "The d shell of Sr is wide enough to take in part of the neighbours' states, so its weight at the Fermi level can be too high.", "These states are calculated without spin–orbit coupling, which would split Pt 5d and Sn 5p."], "structure": {"cell": {"a": 4.698, "c": 10.83}, "sites": [["Sr", "2a", 0, 0, 0], ["Pd", "2c", 0, 0.5, 0.25], ["Pt", "2d", 0, 0.5, 0.75], ["Sn", "4e", 0, 0, 0.3637]], "relaxed_in": "r²SCAN", "starting_structure": "a calculated one from the Alexandria database"}, "values": {"filled_shells": {"Pd 4d": {"electrons_per_atom": 9.4, "centre_eV": -3.18, "lower_mark_eV": -4.5, "upper_mark_eV": -1.9}, "Pt 5d": {"electrons_per_atom": 9.2, "centre_eV": -3.3, "lower_mark_eV": -4.7, "upper_mark_eV": -1.7}, "Sn 5s": {"electrons_per_atom": 1.5, "centre_eV": -7.72, "lower_mark_eV": -9.4, "upper_mark_eV": -2.0}, "Sn 5p": {"electrons_per_atom": 3.0, "centre_eV": -3.06, "lower_mark_eV": -5.6, "upper_mark_eV": -0.5}}, "states_at_the_fermi_level_per_eV_per_atom": 0.49, "mean_states_per_eV_per_atom_in_ranges_from_the_fermi_level": {"−1.5 to 0 eV": 0.54, "−0.3 to 0 eV": 0.5, "0 to 0.3 eV": 0.49, "0 to 1.5 eV": 0.38}, "shares_at_the_fermi_level_percent": {"Sn 5p": 40, "Sr 4d": 19, "Pt 5d": 15, "Pd 4d": 12, "Sn 5s": 5, "the rest": 9}, "states_at_the_fermi_level_per_eV_per_atom_of_its_element": {"Sr 4d": 0.47, "Pd 4d": 0.29, "Pt 5d": 0.36, "Sn 5s": 0.06, "Sn 5p": 0.5}}, "ground_state": {"method": "r²SCAN", "program": "our DFT code", "energy_above_hull_meV_per_atom": 64, "magnetic_order": "none"}, "notes_on_the_results": {"notes": ["Within 1.5 eV of the Fermi level the density of states, per eV and atom and averaged over about 0.1 eV, is highest (0.85) at −1.10 eV. It stays above half of that from −1.33 to +0.47 eV. Within 1.5 eV of the Fermi level it is lowest (0.15) at the lower end of that range."]}, "run_times": {"this_property": ["Our DFT code, r²SCAN single point with density of states, 2 runs (5 atoms, 8×8×8 k-mesh, 15×15×15 k-mesh for the density of states): 1.8 to 2.0 min each on 4 vCPUs (Intel Xeon).", "Of these, the runs added for the analysis of the shells (methods run: r²SCAN) used 7.3 vCPU-minutes.", "Of these, the runs added for the analysis of the Fermi level (methods run: r²SCAN) used 8.1 vCPU-minutes.", "A calculation may also rest on runs that weren't added for it."]}}